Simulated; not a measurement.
{"formula": "SrGa4O7", "space_group": "Pmn2_1", "property": "band gap", "method": {"name": "HSE06, without phonons or spin–orbit coupling, but for the values that name the coupling", "program": "dft"}, "structure": {"cell": {"a": 13.11, "b": 5.213, "c": 4.961}, "sites": [["Sr", "2a", 0, 0.1319, 0], ["Ga", "4b", 0.1172, 0.6696, 0.4585], ["Ga", "4b", 0.2486, 0.1816, 0.4442], ["O", "2a", 0, 0.8133, 0.3396], ["O", "4b", 0.1253, 0.7394, 0.8201], ["O", "4b", 0.1277, 0.3323, 0.3628], ["O", "4b", 0.2316, 0.8429, 0.317]], "relaxed_in": "r²SCAN", "starting_structure": "a calculated one from the Alexandria database"}, "values": {"band_gap_eV": 4.45, "gap_type": "direct", "valence_top_at": "Γ", "conduction_bottom_at": "Γ", "least_direct_gap_eV": 4.45, "band_gap_with_spin_orbit_eV": 4.45}, "ground_state": {"method": "r²SCAN", "program": "dft", "energy_above_hull_meV_per_atom": 67, "band_gap_eV": 3.36, "magnetic_order": "none"}, "notes_on_the_results": {"notes": ["Spin–orbit coupling doesn't change the gap in r²SCAN on this structure, and so is taken not to change HSE06's.", "The remaining notes are on the crystal's structure and ground state.", "Another structure of this formula, a measured one (COD 2002229) in space group C2/c, lies 63 meV per atom below the crystal."], "on_the_method": {"known_error": "In our tests on crystals other than halides to which it gave 4 to 6 eV, HSE06 missed 14 measured band gaps by 0.4 eV on average, nearly always too narrow, and 28 edges of absorption by as much, either way."}}, "run_times": {"this_property": ["HSE06 single point with band energies (24 atoms, 18 k-points, bands at 7 k-points): 41 s on 16 vCPUs (AMD EPYC).", "r²SCAN+SOC single point with band energies (24 atoms, 32 k-points, with a search for the band edges over many further k-points): 2.7 min on 16 vCPUs (AMD EPYC).", "Together these used 54 vCPU-minutes.", "Of these, the runs added for a study of the band edges with spin–orbit coupling (methods run: r²SCAN+SOC) used 43 vCPU-minutes.", "A calculation may also rest on runs that weren't added for it."]}}